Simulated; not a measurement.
{"formula": "Ca2ZnFeSi4O12", "space_group": "C2", "property": "Bader charges", "method": {"name": "r²SCAN+U (U = 2.5 eV on Fe), with Bader's analysis of the density", "program": "our DFT code", "known_error": "In our tests on over 100 crystals, our DFT code's and VASP's mean charges of an element differed by 0.01 e in the median, and by about 0.3 e at most, in perchlorates, where our DFT code's match a calculation with all the electrons."}, "notes": ["Sites are numbered by element in the order of the structure's list, and are given only where an element's atoms differ by 0.05 e or more.", "A Bader charge is not an oxidation state: in a salt it's usually smaller, and in an alloy it also counts how the atoms share the space.", "Our own script averages the atoms' charges, and gives any maximum of the density on a bond between two like atoms of a non-metal or metalloid to those atoms.", "The remaining notes are on the crystal's structure and ground state.", "In our tests on oxides, the gap in r²SCAN with a U missed measured ones by 0.5 eV on average, and was about as often too wide as too narrow.", "r²SCAN+U can choose the wrong magnetic order, or give one to a crystal that really has none."], "structure": {"cell": {"a": 9.825, "b": 8.993, "c": 5.261, "beta": 105.33}, "sites": [["Ca", "2a", 0, 0, 0], ["Ca", "2b", 0, 0.5988, 0.5], ["Zn", "2a", 0, 0.3922, 0], ["Fe", "2b", 0, 0.2059, 0.5], ["Si", "4c", 0.2124, 0.705, 0.0168], ["Si", "4c", 0.2131, 0.89, 0.5185], ["O", "4c", 0.1174, 0.3891, 0.3956], ["O", "4c", 0.1186, 0.2093, 0.9032], ["O", "4c", 0.138, 0.5495, 0.9254], ["O", "4c", 0.1377, 0.0445, 0.427], ["O", "4c", 0.1491, 0.8165, 0.7543], ["O", "4c", 0.1509, 0.7782, 0.2561]], "relaxed_in": "r²SCAN+U (U = 2.5 eV on Fe)", "starting_structure": "a calculated one from the Materials Project"}, "values": {"mean_charges_e": {"Ca": 1.64, "Zn": 1.43, "Fe": 1.52, "Si": 3.32, "O": -1.62}, "charges_of_unlike_sites_e": {"O1": -1.58, "O2": -1.58, "O3": -1.59, "O4": -1.61, "O5": -1.7, "O6": -1.7}, "mean_basin_volumes_Å3": {"Ca": 11.7, "Zn": 8.6, "Fe": 9.2, "Si": 2.8, "O": 14.3}}, "ground_state": {"method": "r²SCAN+U", "program": "our DFT code", "energy_above_hull_meV_per_atom": 6, "magnetic_order": "antiferromagnetic"}, "run_times": {"this_property": ["Our DFT code, r²SCAN+U single point with Bader charges (40 atoms, 90 k-points, spin-polarised): 77 s on 16 vCPUs (AMD EPYC)."]}}